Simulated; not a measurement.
{"formula": "Tl2Cu2SeS3", "space_group": "C2", "property": "Bader charges", "method": {"name": "r²SCAN, with Bader's analysis of the density", "program": "our DFT code", "known_error": "In our tests on over 100 crystals, our DFT code's and VASP's mean charges of an element differed by 0.01 e in the median, and by about 0.3 e at most, in perchlorates, where our DFT code's match a calculation with all the electrons."}, "notes": ["A Bader charge is not an oxidation state: in a salt it's usually smaller, and in an alloy it also counts how the atoms share the space.", "Our own script averages the atoms' charges, and gives any maximum of the density on a bond between two like atoms of a non-metal or metalloid to those atoms.", "Electrons between the atoms, as in an electride, count as an atom's unless the density has a maximum there.", "The values leave out spin–orbit coupling.", "The remaining notes are on the crystal's structure and ground state.", "r²SCAN puts Cu's and Ag's filled d levels too high, so such a compound's gap is typically 0.6 to 1.1 eV too narrow, and can close."], "values": {"mean_charges_e": {"Tl": 0.83, "Cu": 0.54, "Se": -0.55, "S": -0.72}, "mean_basin_volumes_Å3": {"Tl": 25.0, "Cu": 14.4, "Se": 29.2, "S": 25.6}}, "structure": {"cell": {"a": 12.723, "b": 5.685, "c": 5.696, "beta": 116.31}, "sites": [["Tl", "4c", 0.1258, 0, 0.8721], ["Cu", "4c", 0.1322, 0.5177, 0.3973], ["Se", "2a", 0, 0.3089, 0], ["S", "2b", 0, 0.7097, 0.5], ["S", "4c", 0.2498, 0.2569, 0.7058]], "relaxed_in": "r²SCAN", "starting_structure": "a calculated one from the Open Quantum Materials Database"}, "ground_state": {"method": "r²SCAN", "program": "our DFT code", "energy_above_hull_meV_per_atom": 17, "magnetic_order": "none"}, "run_times": {"this_property": ["Our DFT code, r²SCAN single point with Bader charges (8 atoms, 432 k-points): 20 s on 16 vCPUs (Intel Xeon)."]}}